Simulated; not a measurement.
{"formula": "AgPd2F6", "space_group": "P4_2/mnm", "property": "relaxed structure and formation energy", "method": {"name": "r²SCAN", "program": "dft", "known_error": "On oxides and halides in our tests, it missed measured formation enthalpies by 0.07 eV per atom and volumes by 1% on average. Its competing phases and elements may have used one too. Put on one zero, their energies agreed within 0.13 meV per atom in nine of ten, but about one magnetic run in fifty ended in another state."}, "notes": ["A learned potential took the relaxation's first steps, and DFT finished it. No distortion of lower symmetry was looked for, except any that an order of spins or orbitals brings, so the crystal may be unstable against one.", "The hull is built from a list of measured and predicted phases of these elements, in the same method. Most of those were relaxed by a learned potential and then loosely by DFT, which in a few left the potential's cell as it was.", "In our tests the cohesive energies of 22 transition metals missed by 0.4 eV per atom on average, and a compound carries its elements' errors in proportion.", "A label such as F1 counts that element's sites, in the structure's order.", "The formation energy is relative to fcc Ag, fcc Pd (ferromagnetic in r²SCAN, unlike the real metal; the moments lower that metal by about 10 meV per Pd atom) and F₂ molecules.", "Our list of phases has no other structure of this formula, so none was compared.", "Its gap is called direct or indirect in the zone of the magnetic cell, which is twice as large as the crystal's primitive cell and folds its bands.", "r²SCAN can choose the wrong magnetic order, or give one to a crystal that really has none."], "caution": "Some of these results are doubtful; see the notes after them.", "values": {"formation_energy_eV_per_atom": -1.382, "energy_above_hull_meV_per_atom": 42, "cohesive_energy_eV_per_atom": 3.2, "band_gap_eV": 0.19, "gap_is_direct": false, "least_direct_gap_eV": 0.45, "density_g_per_cm3": 5.63, "volume_Å3_per_atom": 14.24, "magnetic_order": "antiferromagnetic", "kind_of_order_is_decided_in_this_method": true, "net_moment_μB_per_formula_unit": 0.0, "dimensions_of_bonding": 3, "is_polar": false, "nearest_neighbours_Å": {"Pd–F": 2.05, "Ag–F": 2.26}, "neighbours": {"Ag": "6 F (2 at 2.26 and 4 at 2.36 Å) [AgF₆ octahedron, angles 78 to 102°]", "Pd": "6 F (2 at 2.05, 2 at 2.15 and 2 at 2.16 Å) [PdF₆ octahedron, angles 73 to 101°]", "F1": "2 Pd at 2.15 Å and 1 Ag at 2.26 Å", "F2": "2 Pd at 2.05 and 2.16 Å and 1 Ag at 2.36 Å"}, "shortest_distances_of_other_pairs_Å": {"Ag–Pd": 3.41, "Pd–Pd": 3.47}, "lowest_mixture_of_other_formulas": [{"formula": "PdF2", "space_group": "Pa-3", "share_of_atoms": 0.5, "formation_energy_eV_per_atom": -1.412, "structure_is_from": "the Materials Project"}, {"formula": "Ag2PdF6", "space_group": "P4_2/mnm", "share_of_atoms": 0.5, "formation_energy_eV_per_atom": -1.435, "structure_is_from": "OQMD"}], "energy_above_that_mixture_meV_per_atom": 42}, "structure": {"cell": {"a": 4.992, "c": 10.284}, "sites": [["Ag", "2a", 0, 0, 0], ["Pd", "4e", 0, 0, 0.3314], ["F", "4f", 0.3199, 0.3199, 0], ["F", "8j", 0.2903, 0.2903, 0.3218]], "relaxed_in": "r²SCAN", "before_relaxation": {"source": "a calculated one from the Alexandria database", "space_group": "P4_2/mnm", "cell": {"a": 5.052, "c": 10.406}, "sites": [["Ag", "2a", 0, 0, 0], ["Pd", "4e", 0, 0, 0.3304], ["F", "4f", 0.3235, 0.3235, 0], ["F", "8j", 0.2921, 0.2921, 0.3175]]}}, "notes_on_the_results": {"notes": ["Through its 6 F, Ag shares edges with 2 Pd, and corners with 8 Pd. Through its 6 F, Pd shares edges with 1 Ag and 1 Pd, and corners with 4 Ag and 4 Pd (Pd–F–Pd 136°).", "The PdF₂ in the mixture lies 2 meV per atom below its usual form, which is in space group P4_2/mnm (COD 2310524).", "The relaxed crystal is itself among the listed phases, one from Alexandria.", "In its magnetic order, a distortion shifts atoms by up to 0.07 Å, which is averaged out in the structure that is given. Before that averaging, half of Pd has 6 F (2 at 1.99, 2 at 2.08 and 2 at 2.13 Å) and half has 6 F (2 at 2.12, 2 at 2.17 and 2 at 2.24 Å).", "Without a U, the gap in r²SCAN of a compound with moments on an open d shell can be several times too narrow."]}, "run_times": {"relaxation_and_ground_state": ["The learned potential PET-MAD, first guess at the structure, which DFT may not use (18 atoms): 16 s on 4 vCPUs (AMD EPYC).", "r²SCAN single point, 16 runs (18 atoms): from 10 s (100 k-points, light settings) to 58 s (100 k-points, spin-polarised, light settings) on 4 vCPUs (AMD EPYC), summing to 8.9 min.", "r²SCAN single point, 16 runs (spin-polarised): from 19 s (18 atoms, 384 k-points) to 73 s (36 atoms, 256 k-points) on 16 vCPUs (AMD EPYC), summing to 8.9 min.", "r²SCAN relaxation, 6 runs (spin-polarised): from 21 s (18 atoms, 144 k-points, 8 steps) to 1.7 min (36 atoms, 72 k-points, 12 steps) on 16 vCPUs (AMD EPYC), summing to 5.3 min.", "r²SCAN single point, 2 runs (18 atoms, 100 k-points, spin-polarised, light settings): 54 to 57 s each on 4 vCPUs (AMD EPYC).", "r²SCAN single point with band energies, 3 runs (36 atoms, 256 k-points, spin-polarised): from 95 s (bands at 5 k-points) to 2.4 min (bands at 51 k-points) on 16 vCPUs (AMD EPYC), summing to 5.8 min.", "Together these used 6.1 vCPU-hours."]}}